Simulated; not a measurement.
{"formula": "IrSn3S", "space_group": "C2/c", "property": "electric field gradients and quadrupole couplings", "method": {"name": "r²SCAN", "program": "dft", "known_error": "These runs use's own PAW data, which differ from the ground state's."}, "notes": ["The gradients are for atoms at rest. Vzz is the tensor's principal value of largest size. A coupling is the size of eQVzz/h, for the isotope's tabulated quadrupole moment Q (Stone, IAEA, INDC(NDS)-0833, 2021). A site's number counts its element's sites in the structure's order.", "Spin–orbit coupling is left out, which can move the gradients at and beside Ir and Sn. In our tests it moved some heavy elements' by next to nothing, and Bi's in Bi₂Se₃ by over half.", "The remaining notes are on the crystal's structure and ground state.", "The ground state's two gaps alone don't show whether spin–orbit coupling has inverted the bands."], "caution": "Some of these results are doubtful; see the notes after them.", "structure": {"cell": {"a": 11.92, "b": 7.1, "c": 11.949, "beta": 109.49}, "sites": [["Ir", "4c", 0.25, 0.25, 0], ["Ir", "4e", 0, 0.241, 0.25], ["Sn", "8f", 0.0466, 0.1878, 0.0465], ["Sn", "8f", 0.1479, 0.4992, 0.8456], ["Sn", "8f", 0.1688, 0.0014, 0.8366], ["S", "8f", 0.1447, 0.2657, 0.6503]], "relaxed_in": "r²SCAN", "starting_structure": "a calculated one from the Alexandria database"}, "values": {"sites": {"Ir1": {"Vzz_1e21_V_per_m2": -6.74, "asymmetry": 0.5, "Vzz_axis": "at 73° to its shortest bond (to Sn)", "isotope": "191Ir", "quadrupole_coupling_size_MHz": 133, "highest_NQR_line_MHz": 69.3}, "Ir2": {"Vzz_1e21_V_per_m2": -2.55, "asymmetry": 0.25, "Vzz_axis": "at 49° to its shortest bond (to Sn)", "isotope": "191Ir", "quadrupole_coupling_size_MHz": 50.4, "highest_NQR_line_MHz": 25.4}, "Sn1": {"Vzz_1e21_V_per_m2": 37.5, "asymmetry": 0.47}, "Sn2": {"Vzz_1e21_V_per_m2": -61.1, "asymmetry": 0.14}, "Sn3": {"Vzz_1e21_V_per_m2": -54.6, "asymmetry": 0.16}, "S": {"Vzz_1e21_V_per_m2": 5.77, "asymmetry": 0.91, "isotope": "33S", "quadrupole_coupling_size_MHz": 9.69, "highest_NQR_line_MHz": 5.47}}}, "ground_state": {"method": "r²SCAN", "program": "dft", "energy_above_hull_meV_per_atom": 15, "magnetic_order": "none"}, "notes_on_the_results": {"notes": ["By Löwdin's projections in the DFT code, Ir1's d orbitals hold 8.18 electrons, and dxy + dx²−y² − (dxz + dyz)/2 − dz² is −0.01, with z along the axis of Vzz; Ir2's d orbitals hold 8.18 electrons, and dxy + dx²−y² − (dxz + dyz)/2 − dz² is +0.03, with z along the axis of Vzz. These counts move charge from anions to cations, so they compare only between sites with like neighbours, and to about 0.03 electron. A positive imbalance makes Vzz more positive, but uneven p orbitals, which aren't counted, often outweigh it.", "The gradient at Ir1 and Ir2 is less sure than the known error says.", "Where the asymmetry is near 1, Vzz's sign and axis say little.", "The remaining notes are on the crystal's structure and ground state.", "In r²SCAN, a gap as narrow as this crystal's is often half the real one, or less."]}, "run_times": {"this_property": ["r²SCAN single point with electric field gradients (20 atoms, 96 k-points): 30 s on 4 vCPUs (Intel Xeon).", "r²SCAN single point (20 atoms, 96 k-points): 13 s on 16 vCPUs (AMD EPYC).", "Together these used 5.5 vCPU-minutes."]}}